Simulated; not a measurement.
{"series": "Al in place of the oxide's cation, in a stack of amorphous HfO₂ between W(110) electrodes with 6.2 more O per nm², by its depth", "what_changes": "its depth", "about": "These values are gathered from the members' own records, and the series may have further members that aren't given here. A pair of members is compared in the methods that have both. The methods disagree on it if two put it in opposite orders, each by more than any stated margin, and it's otherwise too close to tell if one is within that margin. Signs are counted likewise. A percentage is null where the mean size is within the margin. Agreement between methods doesn't show that they're right.", "quantities": [{"quantity": "the formation energy at the electrode's Fermi level, with atoms from their elements, in eV", "methods_and_checks": ["Plane-wave PAW DFT, with waves that fade out about a cutoff of 510 eV and end at 561, a shifted 2×2×1 k-mesh and 0.2 eV of Gaussian smearing, extrapolated to none. The meta-GGA r²SCAN relaxed all the atoms, and so did the screened hybrid HSE06 for a defect that was put over 3.5 Å into the oxide. The other values, with the meta-GGA LAK's and the GGA PBEsol's, are single points on r²SCAN's structures. Each functional's last run had a search for lower electronic states, and a free spin unless a note says otherwise. A hybrid gives the oxide the widest gap of these, and is the least suited to the metal. Against 10 measured barriers for electrons, in stacks with stoichiometric interfaces, HSE06 was 1.34 eV off on average (42% of their size), mostly too low. That failed our check, as it did no better between like cases than predicting no change. Against 8 measured barriers for electrons, in stacks with oxidised interfaces, HSE06 was 0.80 eV off on average (25% of their size), mostly too low. That failed our check, as it did no better between like cases than predicting no change. A defect's shift of the barrier had the measured sign in 9 of 9 cases in HSE06, as a median over sites, though 7 of those medians were under 0.1 eV. No formation energy or size of a shift was checked. The members also differ in their sites' own bonding. The cell is neutral, so any charge on the defect comes from the electrodes, whose Fermi level sets it. Every value is for this cell's 8.8 × 10¹³ defects per cm², with no correction to a lone defect. Inside the oxide that density favours smaller charges, lowers a positive defect's levels and raises a negative one's. No value has vibrations or temperature. "], "members": [{"member": "3.1 Å from the electrode's outer plane at interface 1, in the amorphous HfO₂, where Hf159 had seven O", "note": "In r²SCAN the bonding also changed over 5 Å from the defect (W66–O97 and W67–O140), which is particular to this model, and the bands' shifts include that dipole.", "HSE06": 1.3, "LAK": 1.07, "r²SCAN": 1.21, "PBEsol": 1.22}, {"member": "9.3 Å from the electrode's outer plane at interface 2, in the amorphous HfO₂, where Hf126 had seven O", "note": "Its charge state is −1 in HSE06, LAK and r²SCAN.", "HSE06": 0.47, "LAK": 0.41, "r²SCAN": 0.49}], "agreement": {"margin": 0.05, "all methods": {"on_each_member's_sign": {"agree": 2, "disagree": 0}, "on_each_pair's_order": {"agree": 1, "disagree": 0}}, "LAK against HSE06": {"on_each_member's_sign": {"agree": 2, "disagree": 0}, "on_each_pair's_order": {"agree": 1, "disagree": 0}, "mean_difference": -0.145, "mean_absolute_difference_as_percent_of_the_mean_size": 16.4, "mean_absolute_difference_in_changes_between_members_as_percent_of_their_mean_size": 20.5}, "r²SCAN against HSE06": {"on_each_member's_sign": {"agree": 2, "disagree": 0}, "on_each_pair's_order": {"agree": 1, "disagree": 0}, "mean_difference": -0.035, "mean_absolute_difference_as_percent_of_the_mean_size": 6.2, "mean_absolute_difference_in_changes_between_members_as_percent_of_their_mean_size": 13.3}}}]}